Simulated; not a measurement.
{"formula": "Ba6Ga5N", "space_group": "R-3c", "property": "electric field gradients and quadrupole couplings", "method": {"name": "r²SCAN", "program": "dft", "known_error": "In our tests on 74 crystals, 83 quadrupole couplings of various elements lay typically 10% from the measured ones, and within 25% four times in five, though small ones can be far off."}, "notes": ["The gradients are for atoms at rest. Vzz is the tensor's principal value of largest size. A coupling is the size of eQVzz/h, for the isotope's tabulated quadrupole moment Q (Stone, IAEA, INDC(NDS)-0833, 2021). A site's number counts its element's sites in the structure's order."], "caution": "Some of these results are doubtful; see the notes after them.", "structure": {"cell": {"a": 7.904, "c": 41.942}, "sites": [["Ba", "36f", 0.0082, 0.4426, 0.2025], ["Ga", "12c", 0, 0, 0.1983], ["Ga", "18e", 0.8002, 0, 0.25], ["N", "6b", 0, 0, 0]], "relaxed_in": "r²SCAN", "starting_structure": "a calculated one from the Materials Project"}, "values": {"sites": {"Ba": {"Vzz_1e21_V_per_m2": -8.68, "asymmetry": 0.56, "isotope": "137Ba", "quadrupole_coupling_size_MHz": 49.6, "highest_NQR_line_MHz": 26.0}, "Ga1": {"Vzz_1e21_V_per_m2": -5.27, "asymmetry": 0.0, "Vzz_axis": "along c", "isotope": "69Ga", "quadrupole_coupling_size_MHz": 21.8, "highest_NQR_line_MHz": 10.9}, "Ga2": {"Vzz_1e21_V_per_m2": 1.01, "asymmetry": 0.1, "Vzz_axis": "at 49° to its shortest bond (to Ga)", "isotope": "69Ga", "quadrupole_coupling_size_MHz": 4.17, "highest_NQR_line_MHz": 2.09}, "N": {"Vzz_1e21_V_per_m2": 1.04, "asymmetry": 0.0, "isotope": "14N", "quadrupole_coupling_size_MHz": 0.515, "highest_NQR_line_MHz": 0.386}}}, "ground_state": {"method": "r²SCAN", "program": "dft", "energy_above_hull_meV_per_atom": 0, "magnetic_order": "none"}, "notes_on_the_results": {"notes": ["By Löwdin's projections, Ga1's p orbital along the axis of Vzz holds 0.81 electrons, and the two across it 0.69 each on average; Ga2's p orbital along the axis of Vzz holds 0.71 electrons, and the two across it 0.74 each on average. These counts move charge from anions to cations, so they compare only between sites with like neighbours, and to about 0.03 electron. In our tests an imbalance of under 0.2 electron followed the gradient poorly.", "At Ba and N, a coarser mesh of k-points may change the gradient by up to a quarter, or by 0.04 × 10²¹ V/m² where it is small."]}, "run_times": {"this_property": ["r²SCAN single point with electric field gradients, 2 runs (24 atoms): 18 s (196 k-points) and 25 s (256 k-points) on 16 vCPUs (AMD EPYC).", "r²SCAN single point (24 atoms, 196 k-points): 36 s on 16 vCPUs (AMD EPYC).", "Together these used 21 vCPU-minutes."]}}